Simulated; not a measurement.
{"formula": "Sm2Ti2O5S2", "space_group": "I4/mmm", "property": "the gap in a hybrid whose exact exchange follows the crystal's screening at every distance", "method": {"name": "a range-separated dielectric-dependent hybrid, starting from the crystal as relaxed in r²SCAN", "program": "dft", "run_in": "DD-RSH-CAM", "in_general": "DD-RSH-CAM (Chen et al., 2018, Phys. Rev. Materials 2, 073803) has full exact exchange at short range, and at long range a share 1/ε∞, by r²SCAN. Elements beyond Ni bring spin–orbit coupling, except beside some lanthanides. Zero-point motion is omitted. On 37 semiconductors without O or Cu, at measured cells, its mean error was 0.16 eV, and plain HSE06's 0.22. Many oxides' gaps are 0.5 to 1 eV too wide. The DFT code gives the permittivity, the screening and the levels. Our own scripts fit the range, and find the band edges, taking levels between the k-mesh's points from a like hybrid of shorter range.", "caveats": ["Where a band edge is made of d levels whose shell isn't full, DD-RSH-CAM's gap can be far too wide: by 1 to 3 eV in the monoxides from MnO to NiO (Liu et al., 2020, J. Phys.: Condens. Matter 32, 015502). In our tests it is 0.7 eV too wide in TiO₂, whose shell is empty, and in LiCoO₂, whose cobalt has no moment, it is 6.5 eV where HSE06 gives 4.2.", "Our PAW files hold the 4f electrons of Sm in the core, as those of a trivalent ion, so its 4f moments and levels are left out unless a method treats that shell by name."]}, "notes": ["The DFT code calculated the crystal as relaxed in r²SCAN, with no atom moved, and made its orbitals self-consistent in the dielectric-dependent hybrid DD-RSH-CAM. Here its share of exact exchange falls from 100% at short range to 16.1% at long range, and the rest is PBE's. The share is half way down when two electrons are 0.36 Å apart.", "The 4f electrons of Sm are held in the core, so this is the gap between the other bands, and any 4f level inside it is missed. The hybrid's stated error wasn't measured on such crystals.", "The DFT code can't include spin–orbit coupling with that core.", "Where a band edge is made of d levels whose shell isn't full, DD-RSH-CAM's gap can be far too wide: by 1 to 3 eV in the monoxides from MnO to NiO (Liu et al., 2020, J. Phys.: Condens. Matter 32, 015502). In our tests it is 0.7 eV too wide in TiO₂, whose shell is empty, and in LiCoO₂, whose cobalt has no moment, it is 6.5 eV where HSE06 gives 4.2."], "values": {"band_gap_by_DD-RSH-CAM_in_eV": 2.7, "excess_of_the_least_direct_gap_over_the_band_gap_by_DD-RSH-CAM_in_eV": 0, "electronic_permittivity_by_r²SCAN": 6.2, "inverse_range_of_the_screening_in_Å⁻¹": 1.33}, "structure": {"cell": {"a": 3.816, "c": 23.136}, "sites": [["Sm", "4e", 0, 0, 0.3344], ["Ti", "4e", 0, 0, 0.0776], ["O", "2a", 0, 0, 0], ["O", "8g", 0, 0.5, 0.0972], ["S", "4e", 0, 0, 0.2038]], "relaxed_in": "r²SCAN", "starting_structure": "a measured one from the Crystallography Open Database"}, "notes_on_the_results": {"notes": ["The share at long range is the inverse of the electronic permittivity, which by perturbation theory in r²SCAN is 6.20, the mean of the principal values 6.18, 6.18 and 6.22.", "The inverse range, μ = 1.33 Å⁻¹, is fitted to the screening, as calculated at 698 wavevectors in the random-phase approximation on r²SCAN's bands.", "Band gap in DD-RSH-CAM, without spin–orbit coupling: 2.70 eV, direct, at Γ."]}, "run_times": {"this_calculation": ["r²SCAN DFPT permittivity and Born charges with their ground state (11 atoms, 128 k-points, 512-point k-mesh for the field's response in a reduced basis, 1,536-point k-mesh for the sum of the electric susceptibility): 4.6 min on 16 vCPUs (Intel Xeon).", "RPA@r²SCAN dielectric matrix at one q-point with its ground state (11 atoms, 9 k-points, 703 empty bands, 150 eV screening cutoff): 16 s on 16 vCPUs (Intel Xeon).", "DD-RSH-CAM single point (11 atoms, 147 k-points): 45 s on 16 vCPUs (AMD EPYC).", "DD-RSH-CAM's screened stand-in single point with band energies (11 atoms, 147 k-points, bands at 1 k-point): 76 s on 16 vCPUs (AMD EPYC).", "Together these used 1.8 vCPU-hours."]}}